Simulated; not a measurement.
{"formula": "Mg4Pd2GeSi", "space_group": "P-6m2", "property": "band gap", "method": {"name": "HSE06, without phonons or spin–orbit coupling", "program": "dft", "known_error": "In our tests HSE06 closed several narrow gaps, of up to 0.3 eV, and an optical one of 0.75 eV. A zero can also be false where the real crystal has a lower symmetry."}, "structure": {"cell": {"a": 4.336, "c": 8.583}, "sites": [["Mg", "2g", 0, 0, 0.3366], ["Mg", "2h", "1/3", "2/3", 0.1664], ["Pd", "1a", 0, 0, 0], ["Pd", "1d", "1/3", "2/3", 0.5], ["Ge", "1e", "2/3", "1/3", 0], ["Si", "1f", "2/3", "1/3", 0.5]], "relaxed_in": "r²SCAN", "starting_structure": "a calculated one from the Open Quantum Materials Database"}, "values": {"band_gap_eV": 0.0}, "ground_state": {"method": "r²SCAN", "program": "dft", "energy_above_hull_meV_per_atom": 100, "band_gap_eV": 0.0, "magnetic_order": "none"}, "run_times": {"this_property": ["HSE06 single point with band energies (8 atoms, 144 k-points, bands at 4 k-points): 29 s on 16 vCPUs (AMD EPYC)."]}}